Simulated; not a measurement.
{"formula": "HgCdTe2", "space_group": "Pmn2_1", "property": "point defect", "of": {"defect": "interstitial Te"}, "method": {"name": "r²SCAN+rVV10 supercell at one k-point, searched from several starting structures in PBEsol, corrected for its size, and set against HSE06's band edges", "program": "VASP 6.6.1, with our DFT code for the band edges and the permittivity, and pydefect 0.10.1 for the correction"}, "notes": ["The remaining notes are on the crystal's structure and ground state.", "The ground state's two gaps alone don't show whether spin–orbit coupling has inverted the bands.", "With spin–orbit coupling a gap in r²SCAN+rVV10 is usually too narrow, unless the bands are inverted, so it needn't be nearer the real one than the gap without."], "caution": "Some of these results are doubtful; see the notes after them.", "structure": {"cell": {"a": 4.604, "b": 7.965, "c": 7.568}, "sites": [["Hg", "2a", 0, 0.0829, 0], ["Cd", "2a", 0, 0.4177, 0.4997], ["Te", "2a", 0, 0.0841, 0.3739], ["Te", "2a", 0, 0.4173, 0.8729]], "relaxed_in": "r²SCAN+rVV10", "starting_structure": "a calculated one from the Alexandria database"}, "values": {"host_band_gap_eV": 0.72, "stable_charges": [2, 0], "further_charges_may_be_stable": true, "transition_levels": [{"charges": "+2/0", "above_valence_band_eV": 0.19, "below_conduction_band_eV": 0.53}], "formation_energy_with_fermi_level_at_valence_band_top_eV": {"+2": 1.0, "+1": 1.2, "0": 1.38}, "formation_energy_with_fermi_level_in_mid_gap_eV": 1.38, "growth_for_these_energies": {"favours_the_defect": "most", "chemical_potentials_from_elements_at_0_K_eV": {"Te": 0.0}, "in_equilibrium_with": ["the phases into which the crystal would decompose, in its place", "elemental Te"]}, "opposite_growth": {"chemical_potentials_from_elements_at_0_K_eV": {"Te": -0.32}, "in_equilibrium_with": ["the phases into which the crystal would decompose, in its place", "elemental Hg", "solid HgTe from the Materials Project"], "adds_to_formation_energy_eV": 0.32}, "capture_of_a_carrier": {"charge_before": 2, "captures": "electron", "zero_phonon_line_eV": 0.52, "relaxation_energy_eV": 0.7, "mean_phonon_energy_meV": 10, "huang_rhys_factor": 70.7, "classical_barrier_to_nonradiative_capture_eV": 0.01, "emission_peak_if_radiative_eV": null, "emission_width_at_300_K_eV": null}}, "ground_state": {"method": "r²SCAN+rVV10", "program": "our DFT code", "energy_above_hull_meV_per_atom": 9, "magnetic_order": "none"}, "notes_on_the_results": {"notes": ["Charges from +2 to −2 were calculated, in a supercell of 48 atoms whose images lie 11.0 Å apart. There, at one mean-value k-point, away from Γ, VASP relaxed 17 defect structures with PBEsol, and then, with r²SCAN+rVV10, the best at each charge that the defect held. A relaxation stops, often at its first step in the second functional, once it is predicted to gain under 4 meV more in the first or 8 meV in the second, and that gain is counted. One that runs out of steps may have up to 50 meV left. The size correction (after Kumagai and Oba) uses a static permittivity of 13.5 to 14.5 by axis, from our DFT code's perturbation theory with r²SCAN. That functional gives this crystal a direct gap of only 0.34 eV, so the permittivity is a rough one, from a coarse k-mesh that avoids the points of high symmetry.", "Aligned by the mean electrostatic potential, HSE06's valence-band top lies 0.21 eV below r²SCAN+rVV10's, and its conduction-band bottom 0.21 eV above r²SCAN+rVV10's, whose gap is 0.30 eV with the supercell's settings. These values leave out spin–orbit coupling, which narrows the ground state's gap by 0.23 eV. Unless it is said below, a deep level stays put while those edges move, so its depth changes by that edge's shift.", "The level (+2/0) takes more than one electron at once, but there the charge +1 lies 0.01 eV higher, so near that a negative U isn't shown.", "At a charge of 0, it has 1 Te at 2.73 Å and 2 Hg at 2.75 to 2.90 Å, and one Te atom has moved 1.5 Å away from it. At a charge of +2, it has 2 Te at 2.76 to 2.84 Å and 1 Hg at 3.05 Å, and one Hg atom has moved 1.2 Å away from it.", "These energies put the crystal 9 meV per atom above its competing phases of other formulas, which is within the functional's error, so it is taken as level with them, which narrows the chemical potentials' range or fixes them.", "At a charge of +2 the defect can capture an electron from the conduction-band bottom, which frees 0.52 eV. The atoms then move, by 18.2 amu^½ Å in mass-weighted distance, and give 0.70 eV to phonons, which is more than that, so it gives off no light. Of that relaxation, 0.04 eV is the correction for the cell's size, mostly for the ions' polarisation beyond it. The motion and its forces are only those within the cell. By the forces that set off that motion, the phonons' mean energy is 10 meV, and so the Huang–Rhys factor is 71. The two states' parabolas cross 0.01 eV up, which is the classical barrier to capture without light. Any error in HSE06's gap passes into these energies. This capture is at the level (+2/+1), 0.20 eV above the valence-band top and 0.52 eV below the conduction-band bottom. That isn't among the levels above, since the state at a charge of +1 misses being stable by 0.01 eV where it comes nearest. In that state, with one unpaired electron and 46% of the atoms' spin on one Te, it has 2 Te at 2.76 to 3.36 Å and 2 Hg at 2.80 to 3.35 Å, and one Te atom has moved 1.4 Å away from it. Stiff modes rule the phonons' mean energy, so the Huang–Rhys factor is a lower bound. In our tests in GaN, this method's emission peaks were 0.15 to 0.9 eV too low.", "That near the valence-band top, and at so high a charge, (+2/0) may not lie in the gap at all, given the error of the correction for the cell's size.", "With the Fermi level at the valence-band top, the formation energy is 3.43 eV at a charge of −1 and 4.70 eV at −2. By these runs those charges are never stable, and in a larger cell the defect may not keep them.", "The level (+2/0) lies inside r²SCAN's own valence band, and would leave the gap if it moved with that edge to HSE06's. Each charge's spin was chosen at a k-point that splits degenerate levels, and in PBEsol unless another came close there, so a higher one may be the true one. Only its likeliest places were calculated, so a lower one may have been missed. Only the nearest neighbours are listed, so longer bonds may be left out.", "Another form of this crystal is 5 meV per atom lower, so this one may be unstable to a distortion that this supercell can't hold.", "The remaining notes are on the crystal's structure and ground state.", "In r²SCAN+rVV10, a gap as narrow as this crystal's is often half the real one, or less."], "on_the_method": {"known_error": "This sort of defect wasn't checked systematically, but donors' levels deeper than 0.1 eV were 0.4 eV from measured ones on average, and anion vacancies' 0.6 eV; formation energies were 0.5 eV off for Schottky and Frenkel pairs, nearly all in halides, and a like calculation of neutral oxygen vacancies was 0.8 eV off."}}, "run_times": {"this_property": ["Our DFT code, r²SCAN single point, 2 runs (8 atoms): 10 s (45 k-points) and 20 s (144 k-points) on 4 vCPUs.", "Our DFT code, r²SCAN single point with band energies (8 atoms, 90 k-points, bands at 111 k-points): 14 s on 16 vCPUs (AMD EPYC).", "Our DFT code, r²SCAN single point with band energies, 2 runs (8 atoms, 90 k-points, bands at 4 k-points): 15 to 18 s each on 4 vCPUs (AMD EPYC).", "Our DFT code, HSE06 single point (8 atoms, 54 k-points): 1.8 min on 16 vCPUs (AMD EPYC).", "Our DFT code, r²SCAN single point with band energies (8 atoms, 72 k-points, bands at 4 k-points): 15 s on 4 vCPUs (AMD EPYC).", "Our DFT code, r²SCAN DFPT permittivity and Born charges with their ground state (8 atoms, 45 k-points): 3.0 min on 16 vCPUs (AMD EPYC).", "Our DFT code, r²SCAN DFPT Γ-point phonons with their ground state (8 atoms, 45 k-points): 15 min on 16 vCPUs (AMD EPYC).", "pydefect, finite-size charge corrections, 18 runs: 2 to 3 s each on 4 vCPUs, summing to 43 s.", "Its runs, timed or not, include those on the perfect crystal, and any on an element, but not those behind its hull of competing phases."]}}